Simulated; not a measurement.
{"material": "amorphous SiO₂/largely crystalline HfO₂ with an oxide layer of 75% Cs and 25% Pb", "family": "dipole layers between amorphous silica and largely crystalline hafnia", "design": {"dopant": "Cs", "codopant": "Pb", "share": 25}, "added_cations_1e14_per_cm2": {"Cs": 5.44, "Pb": 1.81}, "method": "Learned potentials made this structure. NEP89 quenched the two films, and PET-MAD relaxed them, and then, with every mass set to 25 u, melted the middle of the stack at 5000 K, held it at 3200 K for 4.5 ps, cooled it to 1400 K in 9 ps and then to 100 K, and relaxed it. r²SCAN at 500 eV (PAW, Γ point, dipole correction) then relaxed it for up to 12 steps, towards 0.12 eV/Å. Atoms tagged 0 stayed where the potentials put them, and those tagged 2 moved as one body. The undoped stacks' and crystalline oxides' values were calculated beforehand in the DFT code, with the same PAW files. A threshold shift is the vacuum step of a blank, which is the same stack with a layer of HfO₂, less this stack's.", "check_against_measurements": "This method missed its check: for six elements, differences between mean shifts were 0.32 V off, where 0.25 was allowed and predicting no change gives 0.44. That supports a large change's direction, and not its size. The other quantities are unchecked. No measured shift was compared for Cs. No measured shift was compared for Pb.", "limits": "There is no silicon channel, gate metal or fixed charge, and the layer was put at the interface by hand. The potentials have no explicit long-range electrostatics. PET-MAD's energies favour large dipoles more than r²SCAN's do, so it probably exaggerates differences between layers. The slab's free faces can set its gap. The melt's height is fixed by an assumed volume for each oxide, which the added thickness mostly repeats.", "note": "This is one small glass. Its step scatters from glass to glass by 0.6 to 1.2 V, depending on the layer, so only the mean of many is a prediction. A state's shares are as the DFT code divides it among the atoms, and another division would give other shares.", "zero_of_the_shifts": "The blank only adds HfO₂ to HfO₂, which should shift nothing, yet its vacuum step lies 0.26 ± 0.05 V from that of the stack with no layer, for an unknown cause. So the zero of these shifts is unsure by about that much, and those from the blank were mostly more negative than the measured ones.", "threshold_shift_of_all_cells_V": {"mean": -2.036, "standard_error": 0.105, "cells": 127, "mean_from_the_stack_with_no_layer": -1.767}, "r2SCAN": {"vacuum_step_hafnia_less_silica_eV": -0.398, "slab_gap_eV": 3.592, "highest_filled_state_shares": {"O": 0.9, "Si": 0.0, "Hf": 0.06, "Cs": 0.02, "Pb": 0.02}, "lowest_empty_state_shares": {"O": 0.5, "Si": 0.16, "Hf": 0.04, "Cs": 0.08, "Pb": 0.22}, "threshold_shift_V": -1.22, "largest_force_left_eV_per_angstrom": 0.117, "dopants": {"Cs": {"effective_coordination_number": 4.64, "oxygen_bond_angstrom": 3.025, "share_of_its_oxygens_on_Si": 0.56, "share_of_its_oxygens_on_Hf": 0.52}, "Pb": {"effective_coordination_number": 3.2, "oxygen_bond_angstrom": 2.296, "share_of_its_oxygens_on_Si": 0.57, "share_of_its_oxygens_on_Hf": 0.57}}, "Si_O_Si_bridges": 44, "oxygens_on_one_Si": 8, "O_O_bonds": 0}, "structure_from_the_learned_potentials": {"cell_angstrom": [10.5, 10.5, 31.0], "elements": "O O O O O O Si Si O Si Si O Si Si O O O Si O O O O O Si O Si O O O O O O Si O O Si Si Si O Si O O O O Si O O O Si O O Si Si Si O Si O O O Si O Si O O O Si O O O Si O O O Hf O Hf O O Hf O O O O O Hf Hf O O O O O O Hf O Hf O O O O Hf O O O O O O Hf Hf Hf Hf O O Hf O O O Hf Hf O O O Hf O O O Hf Hf Hf O Hf O O O Hf Hf O O Hf O O O O O Hf Cs Pb Cs O Cs O O Cs Cs Pb O Cs O", "tags": "0100101101011100000011111000011001011101100101010000111000100011111111112112211222121222121121121111222111121211222221222121222221211211121121111111111111111", "positions_angstrom": [[6.141, 8.973, 7.735], [0.707, 0.89, 11.127], [9.391, 1.949, 9.494], [10.166, 5.298, 6.688], [1.186, 7.616, 10.215], [6.963, 2.756, 8.847], [8.334, 3.184, 9.624], [0.822, 8.646, 13.456], [1.742, 6.793, 5.916], [4.289, 0.039, 10.717], [8.683, 5.002, 7.295], [8.582, 0.433, 11.432], [8.734, 3.434, 12.659], [1.551, 10.322, 18.069], [5.403, 3.307, 6.889], [3.148, 7.397, 8.093], [1.824, 9.548, 8.418], [3.17, 6.574, 6.689], [3.683, 3.306, 8.867], [4.172, 9.455, 9.484], [3.13, 10.48, 11.9], [8.942, 2.263, 13.676], [9.906, 8.433, 12.717], [3.513, 3.05, 10.375], [3.679, 6.649, 10.75], [0.199, 6.823, 6.439], [8.494, 9.266, 7.011], [4.538, 7.1, 5.96], [6.724, 8.22, 5.439], [4.199, 1.614, 10.489], [1.891, 2.436, 12.863], [7.877, 6.436, 7.073], [0.592, 8.653, 9.005], [1.802, 5.342, 11.998], [10.077, 9.801, 9.488], [9.807, 0.654, 10.363], [2.135, 6.836, 11.323], [8.254, 8.425, 12.864], [7.638, 0.006, 9.249], [6.69, 5.77, 12.998], [7.635, 9.493, 13.85], [3.407, 5.007, 6.94], [8.854, 4.558, 8.868], [1.911, 3.232, 10.546], [5.357, 8.448, 6.378], [7.782, 6.94, 13.28], [4.016, 9.436, 6.72], [3.003, 9.592, 18.165], [8.147, 7.855, 6.229], [7.968, 3.675, 6.609], [6.979, 1.038, 6.902], [7.304, 10.127, 7.722], [1.746, 0.835, 12.344], [4.938, 5.575, 10.462], [5.451, 5.83, 13.986], [4.506, 4.257, 7.856], [0.11, 7.644, 7.841], [5.345, 5.358, 8.769], [7.63, 4.464, 13.29], [3.329, 9.028, 8.168], [9.567, 7.525, 5.461], [6.842, 2.643, 7.237], [7.989, 3.278, 11.181], [7.687, 8.55, 11.284], [1.19, 10.306, 13.47], [7.368, 10.04, 10.797], [4.386, 4.167, 11.143], [0.763, 8.379, 15.027], [6.213, 5.935, 11.379], [1.269, 3.776, 11.923], [2.011, 7.819, 12.652], [5.815, 10.341, 11.279], [10.341, 3.596, 25.559], [3.499, 9.22, 20.147], [0.18, 9.39, 18.053], [10.339, 10.287, 24.033], [5.09, 9.168, 23.746], [6.829, 5.299, 21.873], [5.122, 6.658, 21.443], [5.089, 6.446, 23.547], [5.09, 3.917, 23.737], [6.837, 3.597, 25.556], [5.123, 2.885, 19.853], [8.589, 9.172, 23.741], [5.049, 1.536, 21.369], [6.839, 5.035, 24.027], [10.342, 6.403, 25.499], [10.337, 1.153, 25.51], [8.581, 2.807, 19.831], [1.588, 9.167, 23.742], [10.29, 5.328, 21.91], [3.418, 5.321, 21.866], [1.588, 7.694, 25.13], [3.301, 0.046, 21.805], [3.51, 4.244, 19.836], [8.59, 3.922, 23.744], [10.327, 4.033, 18.113], [3.418, 7.804, 21.637], [8.555, 5.393, 19.923], [6.852, 9.307, 20.376], [5.097, 1.196, 23.549], [8.589, 6.449, 23.544], [3.336, 8.843, 25.561], [6.852, 0.071, 21.937], [6.839, 7.862, 21.776], [1.609, 8.238, 20.026], [6.836, 4.028, 20.035], [1.589, 2.448, 25.135], [8.56, 6.69, 21.454], [5.089, 7.696, 25.133], [1.568, 5.237, 20.011], [1.393, 0.437, 19.639], [10.341, 5.033, 24.027], [3.34, 6.4, 25.502], [1.594, 6.444, 23.544], [10.338, 8.844, 25.558], [3.339, 10.281, 24.032], [10.203, 9.232, 20.137], [6.838, 6.403, 25.502], [6.84, 8.845, 25.559], [8.59, 1.201, 23.55], [1.563, 1.338, 21.463], [1.591, 3.915, 23.74], [10.285, 7.8, 21.607], [3.34, 3.594, 25.558], [3.34, 5.033, 24.028], [8.588, 7.699, 25.129], [5.091, 2.449, 25.132], [3.342, 1.152, 25.502], [8.595, 1.472, 21.394], [1.585, 1.194, 23.552], [8.484, 8.111, 19.82], [5.195, 5.445, 19.823], [6.84, 10.287, 24.034], [10.205, 4.203, 20.07], [10.337, 0.015, 21.84], [5.199, 8.129, 19.816], [8.59, 2.449, 25.136], [6.845, 2.55, 21.602], [6.982, 3.915, 18.014], [6.844, 1.154, 25.51], [0.005, 2.583, 21.354], [8.508, 0.094, 19.93], [1.616, 6.695, 21.446], [6.496, 6.499, 17.145], [8.724, 2.75, 17.46], [4.611, 1.67, 17.346], [3.071, 2.568, 21.118], [3.219, 4.422, 15.023], [3.289, 4.144, 17.969], [1.44, 0.792, 16.801], [6.384, 1.504, 13.818], [4.695, 8.569, 13.975], [10.164, 10.337, 15.718], [5.184, 0.133, 19.939], [1.148, 6.565, 17.364], [10.218, 3.99, 12.166]]}, "structure_after_r2SCAN": {"cell_angstrom": [10.5, 10.5, 31.0], "elements": "O O O O O O Si Si O Si Si O Si Si O O O Si O O O O O Si O Si O O O O O O Si O O Si Si Si O Si O O O O Si O O O Si O O Si Si Si O Si O O O Si O Si O O O Si O O O Si O O O Hf O Hf O O Hf O O O O O Hf Hf O O O O O O Hf O Hf O O O O Hf O O O O O O Hf Hf Hf Hf O O Hf O O O Hf Hf O O O Hf O O O Hf Hf Hf O Hf O O O Hf Hf O O Hf O O O O O Hf Cs Pb Cs O Cs O O Cs Cs Pb O Cs O", "tags": "0100101101011100000011111000011001011101100101010000111000100011111111112112211222121222121121121111222111121211222221222121222221211211121121111111111111111", "positions_angstrom": [[6.141, 8.973, 7.735], [0.712, 0.901, 11.107], [9.391, 1.949, 9.494], [10.166, 5.298, 6.688], [1.202, 7.603, 10.185], [6.963, 2.756, 8.847], [8.335, 3.182, 9.622], [0.863, 8.635, 13.395], [1.742, 6.793, 5.916], [4.317, 0.036, 10.716], [8.683, 5.002, 7.295], [8.582, 0.432, 11.427], [8.765, 3.434, 12.626], [1.784, 10.269, 17.83], [5.403, 3.307, 6.889], [3.148, 7.397, 8.093], [1.824, 9.548, 8.418], [3.17, 6.574, 6.689], [3.683, 3.306, 8.867], [4.172, 9.455, 9.484], [3.141, 10.514, 11.875], [9.025, 2.265, 13.629], [9.964, 8.42, 12.625], [3.564, 3.035, 10.378], [3.7, 6.629, 10.718], [0.199, 6.823, 6.439], [8.494, 9.266, 7.011], [4.538, 7.1, 5.96], [6.724, 8.22, 5.439], [4.291, 1.615, 10.474], [1.881, 2.434, 12.858], [7.877, 6.436, 7.073], [0.592, 8.653, 9.005], [1.812, 5.342, 11.959], [10.077, 9.801, 9.488], [9.808, 0.653, 10.363], [2.16, 6.83, 11.29], [8.318, 8.384, 12.804], [7.638, 0.006, 9.249], [6.741, 5.763, 12.95], [7.684, 9.431, 13.801], [3.407, 5.007, 6.94], [8.854, 4.558, 8.868], [1.963, 3.204, 10.552], [5.357, 8.448, 6.378], [7.891, 6.883, 13.2], [4.016, 9.436, 6.72], [3.223, 9.512, 17.897], [8.147, 7.855, 6.229], [7.968, 3.675, 6.609], [6.979, 1.038, 6.902], [7.304, 10.127, 7.722], [1.745, 0.841, 12.326], [4.962, 5.569, 10.456], [5.504, 5.876, 13.933], [4.506, 4.257, 7.856], [0.11, 7.644, 7.841], [5.345, 5.358, 8.769], [7.65, 4.438, 13.276], [3.329, 9.028, 8.168], [9.567, 7.525, 5.461], [6.842, 2.643, 7.237], [7.982, 3.266, 11.172], [7.746, 8.526, 11.23], [1.203, 10.291, 13.424], [7.385, 10.017, 10.795], [4.43, 4.157, 11.144], [0.81, 8.332, 14.951], [6.259, 5.923, 11.338], [1.289, 3.771, 11.904], [2.072, 7.832, 12.596], [5.831, 10.283, 11.284], [10.547, 3.599, 25.307], [3.701, 9.206, 19.915], [0.39, 9.364, 17.846], [10.545, 10.289, 23.781], [5.296, 9.171, 23.494], [7.034, 5.297, 21.612], [5.328, 6.649, 21.186], [5.295, 6.449, 23.295], [5.296, 3.919, 23.485], [7.044, 3.6, 25.304], [5.336, 2.861, 19.621], [8.795, 9.174, 23.488], [5.277, 1.513, 21.134], [7.045, 5.038, 23.775], [10.548, 6.405, 25.246], [10.543, 1.156, 25.258], [8.789, 2.801, 19.579], [1.794, 9.169, 23.49], [10.484, 5.318, 21.646], [3.626, 5.32, 21.61], [1.795, 7.697, 24.878], [3.515, 0.033, 21.566], [3.721, 4.212, 19.625], [8.796, 3.924, 23.492], [10.512, 4.054, 17.84], [3.628, 7.799, 21.391], [8.756, 5.387, 19.66], [7.054, 9.288, 20.136], [5.303, 1.198, 23.297], [8.795, 6.451, 23.292], [3.542, 8.845, 25.308], [7.053, 0.076, 21.678], [7.041, 7.861, 21.536], [1.808, 8.212, 19.796], [7.04, 4.019, 19.795], [1.795, 2.45, 24.883], [8.761, 6.676, 21.202], [5.295, 7.698, 24.881], [1.774, 5.214, 19.777], [1.686, 0.399, 19.393], [10.548, 5.036, 23.775], [3.546, 6.402, 25.25], [1.8, 6.446, 23.292], [10.544, 8.846, 25.305], [3.545, 10.283, 23.78], [10.408, 9.211, 19.923], [7.045, 6.406, 25.249], [7.046, 8.847, 25.307], [8.796, 1.204, 23.297], [1.789, 1.33, 21.22], [1.797, 3.917, 23.488], [10.484, 7.794, 21.382], [3.547, 3.596, 25.305], [3.546, 5.035, 23.775], [8.795, 7.701, 24.877], [5.297, 2.452, 24.879], [3.548, 1.154, 25.25], [8.812, 1.466, 21.135], [1.792, 1.197, 23.3], [8.693, 8.095, 19.581], [5.392, 5.428, 19.566], [7.046, 10.289, 23.782], [10.411, 4.203, 19.804], [10.558, 0.015, 21.582], [5.406, 8.114, 19.566], [8.796, 2.451, 24.884], [7.066, 2.549, 21.353], [7.172, 3.887, 17.764], [7.05, 1.157, 25.257], [0.238, 2.566, 21.052], [8.717, 0.086, 19.679], [1.819, 6.677, 21.201], [6.832, 6.505, 16.908], [8.93, 2.738, 17.224], [4.828, 1.599, 17.188], [3.292, 2.557, 20.906], [3.315, 4.248, 14.956], [3.44, 4.046, 17.773], [1.637, 0.733, 16.561], [6.474, 1.472, 13.799], [4.658, 8.548, 14.13], [10.242, 10.307, 15.669], [5.384, 0.119, 19.692], [1.438, 6.539, 17.162], [10.229, 3.987, 12.074]]}, "run_times": ["melt and quench of 2 cells with the learned potential PET-MAD, 64 runs (157 atoms): 2,016 to 4,639 s each on 4 vCPUs (AMD EPYC, Intel Xeon).", "r²SCAN relaxation, 127 runs (157 atoms): 111 to 1,214 s each on 16 vCPUs (AMD EPYC, Intel Xeon).", "HSE06 single point, 4 runs (157 atoms): 427 to 659 s each on 16 vCPUs (AMD EPYC)."]}